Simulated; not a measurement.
{"material": "Pm-3m SrMg(111) on P-3m1 HfTe₂(0001)", "family": "joints between two conductors", "design": {"substrate": "HfTe2", "film": "SrMg", "fit": 1}, "method": "One abrupt interface between two stoichiometric slabs in vacuum, at 0 K, with the film strained to the substrate. Indices are on the axes of each space group's standard setting. Each crystal was relaxed beforehand in r²SCAN+rVV10 in VASP. The learned potential PET-MAD ranked its faces and endings, and with D3 chose the arrangement, and but for magnetic metals and some other magnets set the film's thinning and inner displacements and each slab's far face, which DFT holds as they are. r²SCAN+rVV10 in our DFT code (PAW, 480 eV, dipole correction) relaxed up to 6 Å on each side of the interface, and the same atoms of each slab alone, for up to three pairs of endings. The values are those of the pair with the highest work of separation less the cost of its two cuts, which is the potential's less what the bare slabs gain in DFT.", "check_against_measurements": {"summary": "The works were compared with published values for 30 pairs. The 6 pairs of solid elements, whose values rest on estimated surface energies, were 0.27 J/m² off (root mean square), but the 24 of a metal on a carbide, nitride or boride, mostly measured as liquid drops and then raised by 28% (the median by which the solid metals' calculated surface energies exceed their liquids' measured surface tensions), were 1.3 J/m² too high on average, and their differences hardly beat predicting none (1.15 against 1.26 J/m²). The work functions of 41 faces, nearly all of elements, were 0.31 eV off, and 0.11 eV too low on average. Works between other compounds, and the distance, are unchecked. About a fifth of the library was added after this comparison: most of its magnets, ordered alloys and semimetals, every crystal of over 24 atoms, and those with Pr, Nd or a noble gas.", "properties": {"work of separation": {"bar": "missed, with an error in a change of 1.18 J/m², against a bar of 0.45 and 1.44 for predicting no change", "least_change_taken_as_resolved": "1.45 J/m²"}, "contact potential": {"bar": "missed, with an error in a change of 0.41 eV, against a bar of 0.30 and 0.82 for predicting no change", "least_change_taken_as_resolved": "0.45 eV"}}}, "warnings": ["Nothing tests how far the two crystals would react in time, or whether this interface could be grown. Other faces, endings or oxygen contents can give very different values."], "caution": "Some of these results are doubtful; see the notes after them.", "substrate": {"formula": "HfTe2", "space_group": "P-3m1", "lattice_lengths_A": [3.964, 3.964, 6.768], "face": "(0001)", "cells_in_the_ending": 1, "outer_planes_before_relaxing": "Te, Hf at 1.7 Å", "on_the_relaxed_bare_face": "each element's outermost atom lies at a depth of 0.0 Å for Te and 1.8 Å for Hf", "bare_work_function_eV": 4.85}, "film": {"formula": "SrMg", "space_group": "Pm-3m", "lattice_lengths_A": [4.179, 4.179, 4.179], "face": "(111)", "cells_in_the_ending": 1, "outer_planes_before_relaxing": "Mg, Sr at 1.2 Å, Mg at 2.4 Å", "on_the_relaxed_bare_face": "each element's outermost atom lies at a depth of 0.0 Å for Mg and 1.4 Å for Sr", "note": "The lattice lengths are the unstrained crystal's, and the bare levels the strained film's.", "bare_work_function_eV": 3.18}, "fit": "4 cells of SrMg(111) on 9 of HfTe₂(0001), with [01-1] along [11-20], in 122.5 Å² and 94 atoms; the film is strained by +0.6% and +0.6% in the plane and −0.2% along its normal", "values": {"work_of_separation_J_per_m2": 0.95, "shortest_distance_across_A": 2.77, "contact_potential_eV": -1.67}, "standard_errors": {"work_of_separation_J_per_m2": 0.01, "contact_potential_eV": 0.34, "shortest_distance_across_A": 0.17}, "definitions": {"work_of_separation_J_per_m2": "The energy to part the interface into two relaxed slabs, with the film still strained.", "shortest_distance_across_A": "The shortest distance between an atom of the substrate and one of the film.", "contact_potential_eV": "The film's work function less the substrate's, on the bare faces that join.", "standard_errors": "Rough allowances for tied endings, a field in a slab, charge in r²SCAN's bands or a semimetal's gap on the k-mesh. They aren't statistical, and leave out the method's own error."}, "search": ["the learned potential PET-MAD, with D3's dispersion, relaxed 32 placings of 2 pairs of endings, and has a work of separation of 1.03 J/m² for this one", "HfTe₂ ends, before relaxing and in one cell of its face, in Te, Hf at 1.7 Å", "SrMg ends, before relaxing and in one cell of its face, in Mg, Sr at 1.2 Å, Mg at 2.4 Å"], "other_endings": ["in the same DFT with SrMg ending in Sr, Mg at 1.2 Å, Sr at 2.4 Å, which ranks 0.02 J/m² behind: contact potential −2.35 eV and work of separation 0.93 J/m², with a bare work function of 2.51 eV for SrMg and Sr–Te nearest across (its joined cell's furthest atom, of Mg, moved 0.77 Å)", "another pair of endings ties with the first, in this ranking or in the potential's alone, so its values could have come first"], "bonding": "shortest distance across 2.77 Å (Mg–Te, the film's atom first); contacts within 1.17 times their covalent radii and 0.7 Å of both atoms' shortest: Mg–Te 9.8 per nm² at 2.77–2.99 Å, Sr–Te 4.9 per nm² at 3.28–3.35 Å", "structure": {"cell_A": [[11.892, 0.0, 0.0], [-5.946, 10.299, 0.0], [0.0, 0.0, 35.84]], "symbols": "Te Hf Te Te Hf Te Te Hf Te Te Hf Te Te Hf Te Te Hf Te Te Hf Te Te Hf Te Te Hf Te Te Hf Te Te Hf Te Te Hf Te Te Hf Te Te Hf Te Te Hf Te Te Hf Te Te Hf Te Te Hf Te Sr Mg Sr Mg Sr Mg Sr Mg Sr Mg Sr Mg Sr Mg Sr Mg Sr Mg Sr Mg Sr Mg Sr Mg Sr Mg Sr Mg Sr Mg Sr Mg Sr Mg Sr Mg Sr Mg Sr Mg", "substrate_atoms": 54, "positions_from_the_learned_potential_A": [[1.98, 1.14, 6.58], [5.94, 10.29, 8.33], [-0.0, 2.29, 10.08], [1.86, 1.1, 13.36], [11.67, 0.11, 15.25], [0.17, 2.36, 17.1], [-0.0, 4.57, 6.58], [9.91, 3.42, 8.33], [-1.99, 5.72, 10.08], [-0.1, 4.49, 13.37], [9.92, 3.12, 15.26], [-1.97, 5.7, 16.73], [-1.99, 8.01, 6.58], [7.92, 6.86, 8.33], [-3.97, 9.15, 10.08], [-1.97, 7.99, 13.32], [7.83, 6.85, 14.94], [-3.96, 9.15, 16.75], [5.94, 1.14, 6.58], [-1.99, 10.29, 8.33], [3.96, 2.29, 10.08], [6.08, 1.09, 13.36], [3.96, 0.07, 14.93], [3.97, 2.31, 16.77], [3.96, 4.57, 6.58], [1.98, 3.42, 8.33], [1.98, 5.72, 10.08], [3.98, 4.57, 13.38], [1.91, 3.39, 15.0], [2.02, 5.7, 16.78], [1.98, 8.01, 6.58], [-0.0, 6.86, 8.33], [-0.0, 9.15, 10.08], [2.02, 8.13, 13.35], [0.11, 6.83, 14.94], [0.01, 9.15, 16.75], [9.91, 1.14, 6.58], [1.98, 10.29, 8.33], [7.92, 2.29, 10.08], [9.92, 1.13, 13.27], [8.18, 0.12, 15.25], [7.77, 2.37, 17.12], [7.92, 4.57, 6.58], [5.94, 3.42, 8.33], [5.94, 5.72, 10.08], [8.05, 4.5, 13.38], [6.05, 3.37, 15.0], [5.93, 5.7, 16.78], [5.94, 8.01, 6.58], [3.96, 6.86, 8.33], [3.96, 9.15, 10.08], [5.92, 8.13, 13.34], [3.97, 6.95, 15.0], [3.98, 8.96, 17.11], [9.92, 1.13, 29.26], [6.95, 2.85, 27.92], [-1.97, 4.56, 26.88], [9.92, 1.13, 25.73], [6.94, 2.84, 24.44], [-1.97, 4.54, 23.25], [9.92, 1.12, 22.14], [6.87, 2.89, 20.98], [-1.96, 4.22, 19.65], [9.92, 1.13, 18.36], [1.0, 6.28, 29.26], [-1.97, 8.0, 27.92], [1.0, 9.71, 26.88], [1.0, 6.28, 25.73], [-1.98, 7.99, 24.44], [1.02, 9.71, 23.25], [0.94, 6.31, 22.04], [-1.97, 8.0, 20.76], [1.29, 9.87, 19.66], [0.04, 6.83, 18.59], [3.97, 1.13, 29.26], [1.0, 2.85, 27.92], [3.97, 4.56, 26.88], [3.97, 1.13, 25.73], [1.0, 2.84, 24.44], [3.97, 4.56, 22.94], [3.98, 1.06, 22.05], [1.09, 2.89, 20.98], [3.97, 4.55, 19.22], [3.98, 0.06, 18.61], [6.94, 6.28, 29.26], [3.97, 8.0, 27.92], [-4.95, 9.71, 26.88], [6.95, 6.28, 25.73], [3.97, 7.99, 24.44], [-4.95, 9.72, 23.25], [7.01, 6.31, 22.03], [3.97, 7.89, 20.99], [-5.24, 9.87, 19.66], [7.92, 6.83, 18.58]], "relaxed_positions_A": [[1.98, 1.14, 6.58], [5.94, 10.29, 8.33], [-0.0, 2.29, 10.08], [1.87, 1.09, 13.33], [11.65, 0.11, 15.23], [0.17, 2.35, 17.11], [-0.0, 4.57, 6.58], [9.91, 3.42, 8.33], [-1.99, 5.72, 10.08], [-0.07, 4.5, 13.33], [9.98, 3.12, 15.2], [-1.97, 5.69, 16.74], [-1.99, 8.01, 6.58], [7.92, 6.86, 8.33], [-3.97, 9.15, 10.08], [-1.98, 8.0, 13.3], [7.84, 6.87, 14.94], [-3.97, 9.15, 16.78], [5.94, 1.14, 6.58], [-1.99, 10.29, 8.33], [3.96, 2.29, 10.08], [6.06, 1.06, 13.37], [3.93, 0.06, 14.93], [3.98, 2.31, 16.75], [3.96, 4.57, 6.58], [1.98, 3.42, 8.33], [1.98, 5.72, 10.08], [3.97, 4.58, 13.41], [1.88, 3.35, 14.99], [2.01, 5.7, 16.72], [1.98, 8.01, 6.58], [-0.0, 6.86, 8.33], [-0.0, 9.15, 10.08], [2.01, 8.1, 13.32], [0.07, 6.83, 14.92], [0.03, 9.15, 16.75], [9.91, 1.14, 6.58], [1.98, 10.29, 8.33], [7.92, 2.29, 10.08], [9.91, 1.14, 13.22], [8.23, 0.07, 15.21], [7.83, 2.33, 17.05], [7.92, 4.57, 6.58], [5.94, 3.42, 8.33], [5.94, 5.72, 10.08], [8.05, 4.51, 13.37], [6.06, 3.36, 14.97], [5.93, 5.68, 16.75], [5.94, 8.01, 6.58], [3.96, 6.86, 8.33], [3.96, 9.15, 10.08], [5.93, 8.12, 13.32], [3.98, 7.01, 15.0], [3.99, 8.96, 17.14], [9.9, 1.14, 29.33], [6.93, 2.86, 27.99], [-1.99, 4.57, 26.95], [9.9, 1.14, 25.8], [6.93, 2.86, 24.5], [-1.97, 4.54, 23.25], [9.91, 1.13, 22.22], [6.78, 2.94, 21.09], [-1.98, 4.21, 19.68], [9.94, 1.12, 18.42], [0.98, 6.29, 29.33], [-1.99, 8.01, 27.99], [0.98, 9.72, 26.95], [0.98, 6.29, 25.8], [-1.99, 8.0, 24.5], [1.02, 9.71, 23.25], [0.91, 6.33, 22.1], [-2.0, 8.01, 20.8], [1.31, 9.89, 19.68], [0.1, 6.8, 18.59], [3.96, 1.14, 29.33], [0.98, 2.86, 27.99], [3.96, 4.57, 26.95], [3.96, 1.14, 25.8], [0.98, 2.86, 24.5], [3.99, 4.55, 22.88], [3.96, 1.03, 22.11], [1.06, 2.91, 21.09], [3.93, 4.59, 19.2], [3.99, 0.1, 18.6], [6.93, 6.29, 29.33], [3.96, 8.01, 27.99], [-4.96, 9.72, 26.95], [6.93, 6.29, 25.8], [3.95, 8.0, 24.5], [-4.95, 9.71, 23.26], [7.02, 6.34, 22.1], [3.94, 7.91, 21.1], [-5.24, 9.88, 19.71], [7.86, 6.78, 18.59]], "largest_force_eV_per_A": 0.053}, "notes_on_the_results": {"warnings": ["HfTe₂ has few states at its Fermi level, which its faces, strain or doping can therefore move, and it's calculated without spin–orbit coupling.", "Alone, the slab of SrMg has rearranged, moving an atom of Mg by 3.8 Å. Its bare levels are that slab's, and the work is measured against it."]}, "run_times": ["structure search with the learned potential PET-MAD and D3 (94 atoms): 145 s on 16 vCPUs (Intel Xeon).", "r²SCAN+rVV10 relaxation of a slab in our DFT code, 5 runs (40 to 94 atoms): 50 to 311 s each on 16 vCPUs (Intel Xeon).", "r²SCAN+rVV10 single point of a slab in our DFT code, 2 runs (94 atoms): 358 to 406 s each on 60 vCPUs (Intel Xeon).", "r²SCAN+rVV10 single point of a slab in our DFT code, 3 runs (40 to 54 atoms): 110 to 442 s each on 16 vCPUs (Intel Xeon)."]}